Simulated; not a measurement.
{"formula": "MgSn2O3", "space_group": "Pnma", "property": "point defect", "of": {"defect": "interstitial Sn"}, "method": {"name": "DD-RSH-CAM supercell at one k-point, with the atoms held where r²SCAN left them after a search in PBEsol, and corrected for its size", "program": "VASP 6.6.1, with our DFT code for the band gap and the permittivities, and pydefect 0.10.1 for the correction"}, "notes": ["Charges from +4 to 0 were calculated, in a supercell of 96 atoms whose images lie 9.6 Å apart. There, at one mean-value k-point, away from Γ, VASP relaxed 20 defect structures with PBEsol, and then, with r²SCAN, the best at each charge that the defect held. A relaxation stops, often at its first step in the second functional, once it is predicted to gain under 4 meV more in the first or 8 meV in the second, and that gain is counted. One that runs out of steps may have up to 50 meV left. The size correction (after Kumagai and Oba) uses a static permittivity of 12 to 20 by axis.", "Only its likeliest places were calculated, so a lower one may have been missed. Only the nearest neighbours are listed, so longer bonds may be left out.", "In our tests on nine oxides of Zn, Cd or main-group metals, DD-RSH-CAM's gap was always wider than the measured one, by 0.7 eV on average. So this gap may be too wide, and levels may lie nearer one edge or both than is given.", "The remaining notes are on the crystal's structure and ground state.", "The gap in r²SCAN is typically 20 to 30% too narrow, by our tests."], "caution": "Some of these results are doubtful; see the notes after them.", "values": {"host_band_gap_eV": 1.89, "stable_charges": [4, 2, 0], "further_charges_may_be_stable": true, "transition_levels": [{"charges": "+4/+2", "above_valence_band_eV": 0.23, "below_conduction_band_eV": 1.66}, {"charges": "+2/0", "above_valence_band_eV": 1.15, "below_conduction_band_eV": 0.74}]}, "structure": {"cell": {"a": 6.298, "b": 3.62, "c": 16.485}, "sites": [["Mg", "4c", 0.2205, 0.25, 0.1681], ["Sn", "4c", 0.2677, 0.25, 0.5037], ["Sn", "4c", 0.3571, 0.25, 0.8326], ["O", "4c", 0.0409, 0.25, 0.2675], ["O", "4c", 0.088, 0.25, 0.0513], ["O", "4c", 0.1771, 0.25, 0.6346]], "relaxed_in": "r²SCAN", "starting_structure": "a calculated one from the Open Quantum Materials Database"}, "ground_state": {"method": "r²SCAN", "program": "our DFT code", "energy_above_hull_meV_per_atom": 101, "magnetic_order": "none"}, "notes_on_the_results": {"notes": ["VASP then ran DD-RSH-CAM on five of the defect's structures and on the perfect cell, with the atoms held. Those are the states that were stable in r²SCAN or might become so, and the hybrid hasn't tested any other charge. The valence-band top is the perfect cell's highest level, moved by r²SCAN's step from its k-point to the true top, and the gap of 1.9 eV is DD-RSH-CAM's by our DFT code. These values leave out spin–orbit coupling, which hardly changes the ground state's gap. DD-RSH-CAM's share of exact exchange falls from 100% at short range to 16% at long range, which is the inverse of the crystal's electronic permittivity, and is half way between at 0.4 Å.", "As the Fermi level rises through the gap, the defect's charge goes from +4 to +2, then 0. (+4/+2) lies 0.23 eV above the valence-band top and 1.66 eV below the conduction-band bottom. It takes more than one electron at once (negative U), and there the charge +3 lies 0.51 eV higher. (+2/0) lies 1.15 eV above the valence-band top and 0.74 eV below the conduction-band bottom. It takes more than one electron at once (negative U), and there the charge +1 lies 0.19 eV higher. No negative state was found to be stable in the gap.", "Counting from the valence-band top, the study from r²SCAN's energies, in HSE06's gap of 1.6 eV, has (+2/0) at 0.78 eV. That puts (+2/0) 0.84 eV below HSE06's conduction-band bottom.", "At a charge of +2, it has 3 O at 2.12 to 2.32 Å, and one O atom has moved 1.2 Å away from it. At a charge of 0, it has 2 O at 2.08 to 2.18 Å, and 2 O atoms have moved 1.0 to 1.2 Å off their sites. At a charge of +4, it has 5 O at 2.10 to 2.21 Å.", "No run was made at a negative charge, since the search stops where PBEsol shows no level of the defect's own for more electrons, so such a state isn't ruled out. That near the valence-band top, and at so high a charge, (+4/+2) may not lie in the gap at all, given the error of the correction for the cell's size."], "on_the_method": {"known_error": "This sort of defect wasn't checked systematically, but donors' levels deeper than 0.1 eV were 0.4 eV from measured ones on average, and anion vacancies' 0.2 eV."}}, "run_times": {"this_property": ["Our DFT code, r²SCAN DFPT permittivity and Born charges with their ground state (24 atoms, 48 k-points, 108-point k-mesh for the density and further k-points of its own for the field's response): 3.6 min on 4 vCPUs (AMD EPYC 9R05).", "Our DFT code, RPA@r²SCAN dielectric matrix at one q-point with its ground state (24 atoms, 4 k-points, 1,568 empty bands, 150 eV screening cutoff): 1.7 min on 16 vCPUs (AMD EPYC).", "Our DFT code, DD-RSH-CAM single point (24 atoms, 64 k-points): 70 s on 32 vCPUs (AMD EPYC).", "Our DFT code, DD-RSH-CAM's screened stand-in single point with band energies (24 atoms, 64 k-points, bands at 1 k-point): 4.3 min on 32 vCPUs (Intel Xeon).", "Our DFT code, r²SCAN single point (24 atoms, 30 k-points): 14 s on 4 vCPUs (AMD EPYC).", "Our DFT code, HSE06 single point with band energies (24 atoms, 64 k-points, bands at 1 k-point): 2.7 min on 32 vCPUs (AMD EPYC).", "Our DFT code, r²SCAN single point with band energies (24 atoms, 64 k-points, bands at 4 k-points): 30 s on 4 vCPUs (AMD EPYC).", "Our DFT code, r²SCAN DFPT Γ-point phonons, permittivity and Born charges with their ground state (24 atoms, 48 k-points, 231-point k-mesh for the density and further k-points of its own for the field's response): 4.8 min on 16 vCPUs (AMD EPYC).", "pydefect, finite-size charge corrections, 22 runs: 2 to 3 s each on 4 vCPUs, summing to 55 s.", "Its runs, timed or not, include those on the perfect crystal, and the semilocal search for the defect's structures."]}}